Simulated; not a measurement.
{"formula": "CaPd2P2", "space_group": "P4/nmm", "property": "Bader charges", "method": {"name": "r²SCAN, with Bader's analysis of the density", "program": "our DFT code", "known_error": "In our tests on over 100 crystals, our DFT code's and VASP's mean charges of an element differed by 0.01 e in the median, and by about 0.3 e at most, in perchlorates, where our DFT code's match a calculation with all the electrons."}, "notes": ["Sites are numbered by element in the order of the structure's list, and are given only where an element's atoms differ by 0.05 e or more.", "A Bader charge is not an oxidation state: in a salt it's usually smaller, and in an alloy it also counts how the atoms share the space.", "Our own script averages the atoms' charges, and gives any maximum of the density on a bond between two like atoms of a non-metal or metalloid to those atoms.", "Electrons between the atoms, as in an electride, count as an atom's unless the density has a maximum there."], "caution": "The crystal's structure or ground state is in some doubt; see the notes after the results.", "values": {"mean_charges_e": {"Ca": 1.45, "Pd": -0.31, "P": -0.42}, "charges_of_unlike_sites_e": {"Pd1": -0.24, "Pd2": -0.38, "P1": -0.32, "P2": -0.52}, "mean_basin_volumes_Å3": {"Ca": 13.2, "Pd": 18.3, "P": 18.2}}, "structure": {"origin_choice": 2, "cell": {"a": 4.213, "c": 9.711}, "sites": [["Ca", "2c", 0.25, 0.25, 0.254], ["Pd", "2a", 0.75, 0.25, 0], ["Pd", "2c", 0.25, 0.25, 0.6224], ["P", "2b", 0.75, 0.25, 0.5], ["P", "2c", 0.25, 0.25, 0.8646]], "relaxed_in": "r²SCAN", "starting_structure": "a guess, made by putting other elements into a structure that a learned potential had relaxed, and scaling its cell"}, "ground_state": {"method": "r²SCAN", "program": "our DFT code", "energy_above_hull_meV_per_atom": 94, "magnetic_order": "none"}, "notes_on_the_results": {"notes": ["The remaining notes are on the crystal's structure and ground state.", "The crystal lies 94 meV per atom above another structure of this formula, one from the Materials Project in space group I4/mmm."]}, "run_times": {"this_property": ["Our DFT code, r²SCAN single point with Bader charges (10 atoms, 576 k-points): 33 s on 4 vCPUs (Intel Xeon)."]}}